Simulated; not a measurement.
{"formula": "LiV4Ru5", "space_group": "P4/mmm", "property": "plasma frequency and Fermi velocity", "method": {"name": "r²SCAN", "program": "The DFT code and BoltzTraP2 26.3.1", "known_error": "In our tests on 28 metals, its plasma frequencies missed the measured ones by 13% in the median and were mostly too high, most of all in the magnets Fe and FeSn, at 1.7 and 2.6 times the measured."}, "notes": ["BoltzTraP2 interpolated the bands from 952 irreducible k-points. The sums over the Fermi surface are at 300 K, without spin–orbit coupling. The plasma frequency is Drude's, unscreened. All electrons are taken to have one mean free path λ, which isn't calculated. Correlations that make electrons heavier are left out.", "These are the figures of the magnetic order that is given, and can change much with that order."], "caution": "The crystal's structure or ground state is in some doubt; see the notes after the results.", "structure": {"cell": {"a": 2.979, "c": 14.806}, "sites": [["Li", "1a", 0, 0, 0], ["V", "2g", 0, 0, 0.1879], ["V", "2g", 0, 0, 0.3967], ["Ru", "1d", 0.5, 0.5, 0.5], ["Ru", "2h", 0.5, 0.5, 0.1013], ["Ru", "2h", 0.5, 0.5, 0.2988]], "relaxed_in": "r²SCAN", "starting_structure": "a calculated one from the Alexandria database"}, "values": {"plasma_frequency_eV": 4.14, "rms_fermi_velocity_1e5_m_per_s": 3.74, "resistivity_times_mean_free_path_1e-16_ohm_m2": 12.6, "lowest_plasma_frequency_eV": 2.27, "highest_plasma_frequency_eV": 4.81, "resistivity_times_mean_free_path_along_best_axis_1e-16_ohm_m2": 9.25, "resistivity_times_mean_free_path_along_worst_axis_1e-16_ohm_m2": 46.3, "spin_polarisation_of_current_percent": 2}, "ground_state": {"method": "r²SCAN", "program": "dft", "energy_above_hull_meV_per_atom": 37, "magnetic_order": "ferromagnetic", "kind_of_order_is_decided_in_this_method": false}, "notes_on_the_results": {"notes": ["The plasma frequency is 4.81 eV in the ab plane and 2.27 along c, with a root mean square of 4.14.", "The resistivity times λ is 9.25 × 10⁻¹⁶ Ω m² in the ab plane and 46.3 along c, with a harmonic mean of 12.6.", "The mean plasma frequency is 2.96 eV for the majority spin and 2.89 eV for the minority spin, which add in squares. In these sums the two spins have 0.41 and 0.20 states per eV and atom, with root-mean-square velocities of 3.27 and 4.56 × 10⁵ m/s. With one relaxation time, the current's spin polarisation is 2%, in favour of the majority spin.", "The remaining notes are on the crystal's structure and ground state.", "The magnetic order is undecided, since the lowest states are too close to rank with confidence. DFT often gives a metal weak moments that the real one lacks, so this one's may not be real."]}, "run_times": {"this_property": ["r²SCAN single point with band energies, 8 runs (10 atoms, 676 k-points, spin-polarised): from 19 s (bands at 156 k-points) to 90 s (bands at 320 k-points) on 16 vCPUs (Intel Xeon), summing to 4.4 min.", "BoltzTraP2, band interpolation and Boltzmann transport, 4 runs (10 atoms, 25 bands): from 9 s (77 irreducible k-points) to 27 s (952 irreducible k-points) on 4 vCPUs (AMD EPYC), summing to 63 s.", "Together these used 75 vCPU-minutes."]}}